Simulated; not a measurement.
{"formula": "C10H8CoN6O4S2", "space_group": "P-1", "property": "surface energy and band edges", "of": {"face": "(1 0 0)", "terminations": ["2 H (out of CH2O), with S at 0.35 Å and 2 C at 0.90 Å beneath it as cut", "H, with CO (out of CH2O) at 0.75 Å and H at 0.92 Å beneath it as cut"]}, "method": {"name": "r²SCAN+rVV10 on a slab, with HSE06 for the band edges that are marked so", "program": "dft", "known_error": "Magnets with a gap are untested, and on ten faces of other crystals ionisation energies were on average 0.8 eV too low in r²SCAN and 0.4 eV off in HSE06, and up to 1.7 and 1.1 too low."}, "notes": ["The slab was started in the crystal's magnetic order, and no other was tried at the face.", "The band edges are the crystal's own, and leave out the face's states in the gap, which either side may hold.", "Layers, chains or molecules can stay where the learned potential left them, with forces under the limit, so the outer atoms' moves are unsure.", "The moments are sizes, for each element's outermost atoms, however deep those lie. Each is within a sphere whose radius is about 0.4 of its atom's shortest bond, so a change in that bond at the face changes the value by that alone.", "The cut isn't flat, but goes round some atoms.", "The cut breaks 1.8 Co–O (2.11 Å) bonds per nm², for the two new faces together.", "The slab's two sides differ, so its energy and stress are their means, and any pair of numbers is in the order of the terminations.", "The slab's atoms weren't shaken in DFT, so any distortion that orders the orbitals at the face may have been missed. In our tests with a U on six faces whose ions have a choice of orbitals, shaking lowered two surface energies, by 12 and 23%.", "The slab is bare and stoichiometric. A learned potential (PET-OMat) chose its cut and starting positions, from which r²SCAN+rVV10 relaxed it, with its middle held. A reconstruction may have been missed.", "The remaining notes are on the crystal's structure and ground state.", "Without a U, the gap in r²SCAN+rVV10 of a compound with moments on an open d shell can be several times too narrow.", "r²SCAN+rVV10 can choose the wrong magnetic order, or give one to a crystal that really has none."], "structure": {"cell": {"a": 6.831, "b": 6.985, "c": 7.998, "alpha": 83.85, "beta": 65.76, "gamma": 75.52}, "sites": [["Co", "1a", 0, 0, 0], ["C", "2i", 0.1689, 0.2953, 0.6756], ["C", "2i", 0.1898, 0.9072, 0.5187], ["C", "2i", 0.1962, 1.0053, 0.3597], ["C", "2i", 0.3402, 0.5448, 0.9332], ["C", "2i", 0.4261, 0.3526, 0.9655], ["O", "2i", 0.0121, 0.181, 0.1867], ["O", "2i", 0.3375, 0.8769, 0.9367], ["N", "2i", 0.0064, 0.0957, 0.3411], ["N", "2i", 0.0874, 0.2102, 0.8132], ["N", "2i", 0.4145, 0.6924, 0.9681], ["H", "2i", 0.2159, 0.5877, 0.8771], ["H", "2i", 0.3361, 0.8318, 0.5414], ["H", "2i", 0.3479, 0.0172, 0.2449], ["H", "2i", 0.3681, 0.2308, 0.9436], ["S", "2i", 0.2848, 0.4081, 0.4873]], "relaxed_in": "r²SCAN+rVV10", "starting_structure": "a measured one from the Crystallography Open Database", "slab": {"atoms": 248, "thickness_A": 24.3, "surface_cell": {"a": 6.99, "b": 16.75, "gamma": 108.3}}}, "values": {"mean_surface_energy_J_per_m2": 0.25, "ionisation_energy_eV": [5.52, 4.58], "electron_affinity_eV": [4.57, 3.64], "ionisation_energy_hse06_eV": [6.19, 5.23], "electron_affinity_hse06_eV": [4.27, 3.32], "filled_surface_states_above_valence_top_eV": 0.18, "mean_tensile_surface_stress_averaged_over_directions_N_per_m": 0.0, "outer_atoms_move_out_from_slab_middle_A": [{"H": 0.03}, {"H": -0.06}], "moment_within_spheres_of_topmost_atoms_μB": [{"Co": 2.4}, {"Co": 2.48}], "their_moment_within_spheres_in_the_crystal_μB": [{"Co": 2.48}, {"Co": 2.48}]}, "ground_state": {"method": "r²SCAN+rVV10", "program": "dft", "energy_above_hull_meV_per_atom": 480, "magnetic_order": "antiferromagnetic"}, "run_times": {"this_property": ["The learned potential PET-OMat, first guess at the structure, which DFT may not use (62 atoms): 22 s on 4 vCPUs (Intel Xeon).", "The learned potential PET-OMat, screening and relaxations of candidate slabs, 6 runs: from 8 s (at most 96 atoms) to 29 min (at most 200 atoms, 9 faces) on 16 vCPUs (AMD EPYC), summing to 62 min.", "r²SCAN+rVV10 relaxation in a fixed cell, 6 runs (spin-polarised, cell with vacuum): from 12 min (248 atoms, 8 k-points, 7 steps) to 25 min (186 atoms, 8 k-points, 10 steps) on 16 vCPUs (Intel Xeon), summing to 1.7 h.", "r²SCAN+rVV10 single point, 14 runs (spin-polarised): from 71 s (62 atoms, 60 k-points) to 60 min (310 atoms, 9 k-points, cell with vacuum) on 16 vCPUs (Intel Xeon), summing to 3.1 h.", "r²SCAN+rVV10 single point with band energies, 5 runs (spin-polarised): from 21 s (62 atoms, 12 k-points, bands at 1 k-point) to 43 min (310 atoms, 9 k-points, bands at 14 k-points, cell with vacuum) on 16 vCPUs (Intel Xeon), summing to 92 min.", "HSE06 single point with band energies (62 atoms, 12 k-points, bands at 7 k-points, spin-polarised): 2.0 min on 32 vCPUs (AMD EPYC).", "HSE06 single point, 2 runs (186 atoms, spin-polarised, cell with vacuum): 8.9 min (3 k-points) and 22 min (4 k-points) on 32 vCPUs (Intel Xeon).", "HSE06 single point (186 atoms, 2 k-points, spin-polarised, cell with vacuum): 20 min on 16 vCPUs (Intel Xeon).", "Together these used 141 vCPU-hours.", "These runs were for 3 cuts of its faces together."]}}